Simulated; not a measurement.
{"formula": "Ca2SnO2Se2", "space_group": "C2/m", "property": "infrared spectrum", "method": {"name": "r²SCAN, from the harmonic vibrations at Γ and the Born charges", "program": "dft", "known_error": "In our tests of r²SCAN on 200 measured infrared and Raman lines of 41 crystals, half of the frequencies were within 1.6% and nine in ten within 7%, soft ones worst, but no intensity was compared with a measurement."}, "notes": ["By symmetry, the optical modes are 6Ag + 3Bg, seen in Raman spectra alone; and 3Au + 6Bu, seen in infrared spectra alone.", "Only a few kinds of bond are examined in naming a mode's motion, so it may also stretch others.", "The lines are at their harmonic, transverse frequencies. Stability away from Γ wasn't calculated. Intensities are areas, averaged over directions and for a mole of the formula as it's written. A relative one has the largest as 100, and is null where symmetry forbids the line. Brackets give the direction of the field that is absorbed. Only the main shares of the kinetic energy are given.", "The values leave out spin–orbit coupling.", "The remaining notes are on the crystal's structure and ground state.", "The gap in r²SCAN is typically 20 to 30% too narrow, by our tests."], "caution": "Some of these results are doubtful; see the notes after them.", "structure": {"cell": {"a": 11.909, "b": 3.818, "c": 7.106, "beta": 121.85}, "sites": [["Ca", "4i", 0.1965, 0, 0.7574], ["Sn", "2a", 0, 0, 0], ["O", "4i", 0.1886, 0, 0.0773], ["Se", "4i", 0.4398, 0, 0.6857]], "relaxed_in": "r²SCAN", "starting_structure": "a calculated one from the Alexandria database"}, "values": {"infrared_active_lines": 9, "strongest_line_cm-1": 370, "its_intensity_km_per_mol": 1037, "total_intensity_km_per_mol": 4316, "highest_polar_longitudinal_frequency_cm-1": 632, "lines": [{"frequency_cm-1": 94, "symmetry": "Bg", "relative_intensity": null, "raman_active": true, "kinetic_energy": "Se 100%", "motion": "stretches Sn–Se"}, {"frequency_cm-1": 95, "symmetry": "Ag", "relative_intensity": null, "raman_active": true, "kinetic_energy": "Se 97%"}, {"frequency_cm-1": 112, "symmetry": "Au (∥ b)", "relative_intensity": 15, "raman_active": false, "kinetic_energy": "Sn 61%, Ca 29%", "motion": "stretches Sn–Se"}, {"frequency_cm-1": 114, "symmetry": "Bu (⊥ b)", "relative_intensity": 22, "raman_active": false, "kinetic_energy": "Se 56%, Ca 30%"}, {"frequency_cm-1": 131, "symmetry": "Au (∥ b)", "relative_intensity": 42, "raman_active": false, "kinetic_energy": "Se 55%, Ca 33%", "motion": "stretches Sn–Se"}, {"frequency_cm-1": 143, "symmetry": "Bu (⊥ b)", "relative_intensity": 22, "raman_active": false, "kinetic_energy": "Ca 59%, Se 36%"}, {"frequency_cm-1": 151, "symmetry": "Ag", "relative_intensity": null, "raman_active": true, "kinetic_energy": "Ca 92%"}, {"frequency_cm-1": 161, "symmetry": "Bg", "relative_intensity": null, "raman_active": true, "kinetic_energy": "Ca 90%"}, {"frequency_cm-1": 172, "symmetry": "Ag", "relative_intensity": null, "raman_active": true, "kinetic_energy": "Se 92%", "motion": "stretches Sn–Se"}, {"frequency_cm-1": 193, "symmetry": "Bu (⊥ b)", "relative_intensity": 16, "raman_active": false, "kinetic_energy": "Sn 68%, Se 23%", "motion": "stretches Sn–Se"}, {"frequency_cm-1": 234, "symmetry": "Bu (⊥ b)", "relative_intensity": 20, "raman_active": false, "kinetic_energy": "Ca 50%, Sn 42%"}, {"frequency_cm-1": 240, "symmetry": "Ag", "relative_intensity": null, "raman_active": true, "kinetic_energy": "Ca 96%"}, {"frequency_cm-1": 338, "symmetry": "Ag", "relative_intensity": null, "raman_active": true, "kinetic_energy": "O 94%", "motion": "turns SnO₂ groups"}, {"frequency_cm-1": 370, "symmetry": "Au (∥ b)", "relative_intensity": 100, "raman_active": false, "kinetic_energy": "O 81%, Ca 18%", "motion": "bends SnO₂ groups"}, {"frequency_cm-1": 377, "symmetry": "Bu (⊥ b)", "relative_intensity": 84, "raman_active": false, "kinetic_energy": "O 87%", "motion": "bends SnO₂ groups"}, {"frequency_cm-1": 388, "symmetry": "Bg", "relative_intensity": null, "raman_active": true, "kinetic_energy": "O 90%", "motion": "turns SnO₂ groups"}, {"frequency_cm-1": 560, "symmetry": "Bu (⊥ b)", "relative_intensity": 95, "raman_active": false, "kinetic_energy": "O 85%", "motion": "stretches Sn–O antisymmetrically"}, {"frequency_cm-1": 564, "symmetry": "Ag", "relative_intensity": null, "raman_active": true, "kinetic_energy": "O 100%", "motion": "stretches Sn–O symmetrically"}]}, "ground_state": {"method": "r²SCAN", "program": "dft", "energy_above_hull_meV_per_atom": 58, "magnetic_order": "none"}, "notes_on_the_results": {"notes": ["The second strongest line, at 560 cm⁻¹, is 95% as strong as the strongest, so a small error could make them change places.", "The Born charges, as means over directions and each element's atoms, are 2.71 for Ca, 4.15 for Sn, −2.54 for O and −2.25 for Se. A line's dipole needn't follow from the mean Born charges, since their principal values run from 2.70 to 5.55 for Sn and from −2.85 to −1.36 for Se."]}, "run_times": {"this_property": ["r²SCAN DFPT Γ-point phonons, permittivity and Born charges with their ground state (7 atoms, 120 k-points, further k-points of its own for the field's response): 49 s on 16 vCPUs (Intel Xeon)."]}}